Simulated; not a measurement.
{"formula": "InN", "space_group": "P6_3mc", "property": "sound speeds, the Debye temperature, and rough estimates of the thermal conductivity", "method": {"name": "Christoffel's equation for sound, starting from the crystal as relaxed in vdW-DF2", "program": "VASP 6.6.1", "run_in": "vdW-DF2", "by_quantity": ["Debye temperature, longitudinal speed of sound, transverse speed of sound: vdW-DF2, from the elastic constants"], "in_general": "The elastic constants, from strained cells in the ground state's own method, give the speeds and the Debye temperature. Cahill's model gives the conductivity of a glass, and Slack's formula a rough one for the crystal, with no scattering calculated and the anharmonicity guessed from Poisson's ratio. In our test on 51 measured crystals, with r²SCAN's elastic constants, Slack's was typically off by a factor of 2.6, either way. The ground state's own program gives the stresses. Our own scripts fit the elastic constants to them, and apply the published formulas."}, "values": {"longitudinal_sound_speed_of_a_polycrystal_in_km/s": 5.2, "shear_sound_speed_of_a_polycrystal_in_km/s": 2.85, "Debye_mean_of_the_sound_speeds_in_km/s": 3.18, "highest_sound_speed_in_any_direction_in_km/s": 5.46, "lowest_sound_speed_in_any_direction_in_km/s": 2.66, "acoustic_impedance_of_a_polycrystal_in_MRayl": 32.5, "Debye_temperature_from_the_elastic_constants_in_K": 367, "least_lattice_thermal_conductivity_at_300_K_by_Cahill's_model_in_W/(m_K)": 0.83, "lattice_thermal_conductivity_at_300_K_by_Slack's_formula_in_W/(m_K)": null}, "structure": {"cell": {"a": 3.652, "c": 5.931}, "sites": [["In", "2b", "1/3", "2/3", 0], ["N", "2b", "1/3", "2/3", 0.3775]], "relaxed_in": "vdW-DF2", "starting_structure": "a measured one from the Crystallography Open Database"}, "notes_on_the_results": {"notes": ["Sound, from the elastic constants by VASP's vdW-DF2: in a polycrystal 5.20 km/s lengthwise and 2.85 in shear, from a bulk modulus of 101 GPa, a shear modulus of 50.9 GPa and a density of 6.24 g/cm³. Its acoustic impedance is 32.5 MRayl.", "The three waves' speeds in km/s are 5.30, 2.87 and 2.66 along a; 5.46, 2.66 and 2.66 along c. Over all directions they range from 2.66 to 5.46.", "Debye temperature: 367 K, from a mean speed of 3.18 km/s, which is over the single crystal's directions and weights the slowest waves most.", "Cahill's model gives 0.83 W/(m K) at 300 K for the conductivity that its lattice would have as a glass, which is roughly the least that it could have.", "In vdW-DF2 it is a metal, whose electrons carry and scatter heat, so Slack's estimate is left out."]}, "run_times": {"this_calculation": ["The learned potential PET-OMat, finite-difference Hessian to precondition DFT's relaxation, 4 runs (4 atoms): 7 to 10 s each on 4 vCPUs, summing to 35 s.", "VASP, vdW-DF2 relaxation in a fixed cell for the elastic constants, 4 runs (4 atoms, 5,200 k-points, 3 steps): 2.8 to 16 min each on 16 vCPUs, summing to 35 min.", "Together these used 9.4 vCPU-hours."]}}